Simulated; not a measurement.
{"material": "amorphous SiO₂/largely crystalline HfO₂ with an oxide layer of 75% Eu and 25% Pr", "family": "dipole layers between amorphous silica and largely crystalline hafnia", "design": {"dopant": "Eu", "codopant": "Pr", "share": 25}, "added_cations_1e14_per_cm2": {"Eu": 5.44, "Pr": 1.81}, "method": "Learned potentials made this structure. NEP89 quenched the two films, and PET-MAD relaxed them, and then, with every mass set to 25 u, melted the middle of the stack at 5000 K, held it at 3200 K for 4.5 ps, cooled it to 1400 K in 9 ps and then to 100 K, and relaxed it. r²SCAN in VASP at 420 eV (PAW, Γ point, dipole correction) then relaxed it for up to 12 steps, towards 0.12 eV/Å. Atoms tagged 0 stayed where the potentials put them, and those tagged 2 moved as one body. A threshold shift is the vacuum step of a blank, which is the same stack with a layer of HfO₂, less this stack's. The learned potential is poor for open 4f shells, so it melted Y in place of Eu, and only the DFT relaxation tells the two apart. There Eu is trivalent, with its 4f electrons held in the core, so their levels are left out of the gap. The learned potential is poor for open 4f shells, so it melted La in place of Pr, and only the DFT relaxation tells the two apart. There Pr is trivalent, with its 4f electrons held in the core, so their levels are left out of the gap. Our DFT code has no PAW file of Eu, Gd or Yb with 4f in the core, so VASP calculated these cells. The undoped ones are our DFT code's.", "check_against_measurements": "This method missed its check: for six elements, differences between mean shifts were 0.32 V off, where 0.25 was allowed and predicting no change gives 0.44. That supports a large change's direction, and not its size. The other quantities are unchecked. No measured shift was compared for Eu. No measured shift was compared for Pr.", "limits": "There is no silicon channel, gate metal or fixed charge, and the layer was put at the interface by hand. The potentials have no explicit long-range electrostatics. PET-MAD's energies favour large dipoles more than r²SCAN's do, so it probably exaggerates differences between layers. The slab's free faces can set its gap. The melt's height is fixed by an assumed volume for each oxide, which the added thickness mostly repeats.", "note": "This is one small glass. Its step scatters from glass to glass by 0.6 to 1.2 V, depending on the layer, so only the mean of many is a prediction. A state's shares are of its weight inside VASP's PAW spheres, and another division would give other shares.", "caution": "Some of these results are doubtful; see the notes after them.", "zero_of_the_shifts": "The blank only adds HfO₂ to HfO₂, which should shift nothing, yet its vacuum step lies 0.26 ± 0.05 V from that of the stack with no layer, for an unknown cause. So the zero of these shifts is unsure by about that much, and those from the blank were mostly more negative than the measured ones.", "threshold_shift_of_all_cells_V": {"mean": -0.383, "standard_error": 0.066, "cells": 128, "mean_from_the_stack_with_no_layer": -0.118}, "r2SCAN": {"vacuum_step_hafnia_less_silica_eV": -0.954, "slab_gap_eV": 4.29, "highest_filled_state_shares": {"O": 0.94, "Si": 0.0, "Hf": 0.06, "Eu": 0.0, "Pr": 0.0}, "lowest_empty_state_shares": {"O": 0.19, "Si": 0.0, "Hf": 0.69, "Eu": 0.1, "Pr": 0.01}, "threshold_shift_V": -0.508, "largest_force_left_eV_per_angstrom": 0.574, "dopants": {"Eu": {"effective_coordination_number": 5.42, "oxygen_bond_angstrom": 2.306, "share_of_its_oxygens_on_Si": 0.42, "share_of_its_oxygens_on_Hf": 0.62}, "Pr": {"effective_coordination_number": 5.85, "oxygen_bond_angstrom": 2.422, "share_of_its_oxygens_on_Si": 0.64, "share_of_its_oxygens_on_Hf": 0.55}}, "Si_O_Si_bridges": 41, "oxygens_on_one_Si": 14, "O_O_bonds": 0}, "structure_from_the_learned_potentials": {"cell_angstrom": [10.5, 10.5, 29.0], "elements": "O Si O O O O O O O O O O O Si Si Si O O Si Si O O O O Si Si O Si Si O Si O Si O O O O Si O Si Si O O O Si O O O O O Si O O O O O O O Si O Si O Si O O Si Si Si Si O O O Hf O O Hf Hf O O O O O O O O O O O O Hf O O O Hf O Hf O O O O O O Hf O Hf O O Hf Hf Hf O O Hf O O O Hf Hf O O O O Hf O Hf Hf O Hf O Hf O Hf O O Hf Hf O O O Hf O O O Hf Eu O Eu O Eu O Eu Pr O O O O O Eu Pr O O O O Eu", "tags": "01100111000100001100110111110001100100111000001010010110000111100011001111121122222111212221111211212221112211212222112211212122112221122211121211111111111111111111", "positions_angstrom": [[9.02, 7.674, 5.989], [6.384, 9.726, 11.62], [0.659, 7.676, 10.353], [6.569, 7.898, 8.598], [5.704, 0.952, 7.64], [3.092, 7.787, 14.498], [8.666, 2.718, 14.129], [2.575, 1.74, 9.673], [7.184, 9.766, 6.051], [5.627, 4.313, 5.423], [6.888, 3.154, 7.307], [1.234, 3.256, 11.476], [9.786, 10.264, 5.948], [10.114, 6.482, 6.327], [3.222, 9.884, 6.269], [6.782, 3.162, 5.679], [7.287, 9.633, 12.968], [10.034, 10.08, 11.414], [4.653, 4.762, 6.688], [9.652, 3.538, 5.963], [5.674, 6.127, 10.333], [9.784, 4.575, 10.101], [3.261, 10.345, 7.821], [5.745, 2.495, 9.722], [7.267, 3.364, 13.467], [1.994, 6.93, 9.83], [1.873, 9.815, 10.049], [7.981, 8.847, 14.261], [9.175, 4.836, 8.585], [6.327, 1.685, 5.188], [5.993, 0.391, 6.116], [7.15, 9.91, 10.218], [0.796, 9.141, 11.116], [0.166, 2.249, 5.822], [3.303, 5.57, 6.264], [8.955, 7.696, 13.668], [5.41, 5.811, 7.654], [2.508, 6.942, 6.681], [3.36, 7.501, 10.487], [5.43, 2.1, 11.269], [7.819, 8.698, 9.326], [2.224, 7.022, 8.273], [3.272, 8.268, 6.188], [9.987, 6.098, 7.919], [8.67, 9.215, 6.479], [1.891, 0.118, 5.647], [8.398, 7.668, 10.389], [4.352, 3.371, 7.525], [5.319, 0.484, 11.663], [10.084, 5.055, 5.516], [0.534, 0.724, 6.351], [0.161, 5.561, 12.342], [1.067, 7.062, 5.969], [1.372, 8.726, 12.598], [6.704, 2.563, 12.147], [8.748, 9.251, 8.101], [8.274, 3.358, 5.107], [9.363, 3.619, 7.546], [5.638, 2.512, 8.113], [3.953, 2.678, 11.634], [4.686, 7.04, 11.245], [4.272, 6.202, 12.539], [0.65, 4.696, 11.064], [4.597, 10.316, 5.548], [0.81, 0.624, 7.98], [6.348, 6.304, 8.854], [2.432, 2.164, 11.253], [3.798, 6.363, 14.078], [2.168, 0.381, 8.87], [7.698, 5.417, 8.849], [6.978, 8.428, 15.495], [1.841, 5.368, 10.218], [9.14, 4.5, 19.712], [7.486, 3.402, 20.278], [8.704, 8.596, 17.885], [2.126, 0.819, 23.46], [7.17, 2.288, 18.593], [5.86, 3.857, 18.301], [3.875, 7.217, 23.892], [3.874, 10.024, 23.833], [7.373, 10.026, 23.84], [7.376, 1.968, 23.891], [3.875, 4.775, 23.838], [7.912, 5.988, 19.147], [5.857, 9.403, 17.816], [3.973, 8.997, 20.151], [9.115, 4.822, 21.884], [3.734, 3.928, 20.101], [9.124, 7.543, 22.076], [9.124, 0.821, 23.463], [5.624, 10.07, 21.879], [2.682, 9.089, 17.459], [0.412, 2.024, 16.134], [9.426, 3.445, 15.932], [0.308, 8.437, 20.261], [2.125, 6.069, 23.465], [8.871, 3.243, 18.01], [1.925, 0.996, 12.225], [9.114, 10.07, 21.878], [7.343, 8.878, 20.273], [7.373, 4.777, 23.846], [5.624, 4.821, 21.883], [5.626, 0.82, 23.464], [7.972, 0.446, 18.811], [1.887, 4.908, 19.621], [4.33, 3.499, 16.439], [3.875, 1.965, 23.89], [0.376, 3.406, 22.364], [4.894, 1.713, 15.498], [2.139, 8.651, 19.319], [2.123, 4.817, 21.882], [8.269, 5.22, 16.312], [3.877, 8.655, 22.361], [2.126, 2.291, 22.073], [5.625, 7.542, 22.079], [2.122, 10.066, 21.877], [5.689, 9.961, 19.732], [9.267, 9.549, 19.591], [0.373, 10.025, 23.83], [0.376, 7.217, 23.89], [6.805, 1.44, 16.698], [4.855, 10.232, 15.216], [0.376, 8.654, 22.36], [1.356, 10.211, 14.966], [7.375, 3.411, 22.367], [4.003, 2.871, 18.378], [7.376, 7.219, 23.893], [3.876, 3.406, 22.364], [0.065, 7.36, 16.163], [1.524, 0.281, 16.836], [0.377, 1.966, 23.889], [9.124, 6.072, 23.468], [5.627, 2.293, 22.078], [5.322, 1.397, 19.258], [9.278, 6.645, 17.374], [5.626, 6.07, 23.468], [9.125, 2.294, 22.076], [0.374, 4.776, 23.836], [2.513, 6.754, 19.297], [7.511, 9.985, 16.832], [3.286, 1.929, 14.451], [2.125, 7.54, 22.075], [2.256, 3.886, 17.961], [7.375, 8.66, 22.364], [6.041, 4.988, 16.288], [2.632, 5.304, 14.387], [8.624, 6.305, 11.963], [10.498, 5.66, 18.643], [2.191, 3.517, 15.65], [8.74, 10.077, 15.073], [4.623, 8.196, 16.401], [3.233, 10.021, 13.465], [5.092, 6.374, 15.01], [5.424, 8.409, 11.729], [0.401, 3.66, 20.286], [0.276, 4.648, 15.36], [0.467, 10.262, 18.5], [0.819, 6.858, 14.276], [10.301, 0.622, 13.416], [6.139, 3.168, 14.629], [5.29, 6.51, 17.738], [7.497, 4.883, 13.06], [3.204, 1.354, 17.2], [5.82, 5.667, 19.626]]}, "structure_after_r2SCAN": {"cell_angstrom": [10.5, 10.5, 29.0], "elements": "O Si O O O O O O O O O O O Si Si Si O O Si Si O O O O Si Si O Si Si O Si O Si O O O O Si O Si Si O O O Si O O O O O Si O O O O O O O Si O Si O Si O O Si Si Si Si O O O Hf O O Hf Hf O O O O O O O O O O O O Hf O O O Hf O Hf O O O O O O Hf O Hf O O Hf Hf Hf O O Hf O O O Hf Hf O O O O Hf O Hf Hf O Hf O Hf O Hf O O Hf Hf O O O Hf O O O Hf Eu O Eu O Eu O Eu Pr O O O O O Eu Pr O O O O Eu", "tags": "01100111000100001100110111110001100100111000001010010110000111100011001111121122222111212221111211212221112211212222112211212122112221122211121211111111111111111111", "positions_angstrom": [[9.02, 7.674, 5.989], [6.448, 9.769, 11.615], [0.678, 7.685, 10.393], [6.569, 7.898, 8.598], [5.704, 0.952, 7.64], [3.302, 7.821, 14.455], [8.974, 2.694, 13.962], [2.65, 1.73, 9.648], [7.184, 9.766, 6.051], [5.627, 4.313, 5.423], [6.888, 3.154, 7.307], [1.306, 3.219, 11.421], [9.786, 10.264, 5.948], [10.114, 6.482, 6.327], [3.222, 9.884, 6.269], [6.782, 3.162, 5.679], [7.354, 9.554, 12.93], [10.114, 10.086, 11.538], [4.653, 4.762, 6.688], [9.652, 3.538, 5.963], [5.711, 6.16, 10.338], [9.809, 4.54, 10.082], [3.261, 10.345, 7.821], [5.803, 2.507, 9.703], [7.509, 3.294, 13.416], [1.998, 6.938, 9.828], [1.87, 9.824, 10.039], [8.188, 8.854, 14.175], [9.175, 4.836, 8.585], [6.327, 1.685, 5.188], [5.993, 0.391, 6.116], [7.175, 9.942, 10.194], [0.859, 9.153, 11.163], [0.166, 2.249, 5.822], [3.303, 5.57, 6.264], [9.138, 7.685, 13.595], [5.41, 5.811, 7.654], [2.508, 6.942, 6.681], [3.382, 7.519, 10.43], [5.549, 2.183, 11.267], [7.818, 8.708, 9.318], [2.224, 7.022, 8.273], [3.272, 8.268, 6.188], [9.987, 6.098, 7.919], [8.67, 9.215, 6.479], [1.891, 0.118, 5.647], [8.399, 7.693, 10.388], [4.352, 3.371, 7.525], [5.47, 0.591, 11.751], [10.084, 5.055, 5.516], [0.534, 0.724, 6.351], [0.212, 5.488, 12.312], [1.067, 7.062, 5.969], [1.564, 8.732, 12.574], [6.898, 2.725, 11.997], [8.748, 9.251, 8.101], [8.274, 3.358, 5.107], [9.363, 3.619, 7.546], [5.638, 2.512, 8.113], [4.058, 2.757, 11.584], [4.717, 7.118, 11.189], [4.378, 6.243, 12.463], [0.694, 4.651, 11.027], [4.597, 10.316, 5.548], [0.81, 0.624, 7.98], [6.348, 6.304, 8.854], [2.554, 2.18, 11.224], [4.009, 6.414, 14.018], [2.168, 0.381, 8.87], [7.698, 5.417, 8.849], [7.268, 8.428, 15.464], [1.864, 5.369, 10.189], [9.589, 4.448, 19.588], [7.947, 3.367, 20.16], [9.088, 8.616, 17.824], [2.592, 0.834, 23.33], [7.542, 2.313, 18.46], [6.258, 3.856, 18.173], [4.342, 7.233, 23.761], [4.341, 10.04, 23.702], [7.84, 10.042, 23.71], [7.843, 1.983, 23.76], [4.342, 4.79, 23.707], [8.392, 5.97, 19.059], [6.214, 9.406, 17.748], [4.494, 8.982, 20.059], [9.582, 4.837, 21.754], [4.159, 3.916, 19.996], [9.591, 7.558, 21.946], [9.591, 0.836, 23.332], [6.09, 10.085, 21.748], [2.909, 9.156, 17.526], [0.679, 2.028, 15.961], [9.733, 3.468, 15.802], [0.786, 8.569, 20.108], [2.592, 6.084, 23.334], [9.259, 3.23, 17.876], [2.112, 1.009, 12.215], [9.581, 10.085, 21.748], [7.778, 8.821, 20.18], [7.84, 4.792, 23.715], [6.091, 4.836, 21.753], [6.093, 0.835, 23.334], [8.146, 0.421, 18.882], [2.317, 4.882, 19.518], [4.705, 3.461, 16.33], [4.342, 1.981, 23.76], [0.843, 3.421, 22.234], [5.178, 1.595, 15.477], [2.653, 8.55, 19.348], [2.59, 4.832, 21.752], [8.68, 5.254, 16.265], [4.344, 8.67, 22.231], [2.593, 2.306, 21.942], [6.092, 7.558, 21.948], [2.589, 10.081, 21.747], [6.207, 10.024, 19.634], [9.661, 9.632, 19.49], [0.84, 10.04, 23.7], [0.843, 7.233, 23.76], [7.204, 1.373, 16.626], [5.122, 10.156, 15.124], [0.842, 8.67, 22.23], [1.625, 10.225, 14.964], [7.842, 3.426, 22.237], [4.406, 2.882, 18.27], [7.843, 7.234, 23.762], [4.343, 3.421, 22.234], [0.405, 7.372, 16.141], [1.784, 0.321, 16.811], [0.844, 1.981, 23.759], [9.591, 6.087, 23.337], [6.094, 2.308, 21.948], [5.678, 1.421, 19.12], [9.651, 6.659, 17.372], [6.093, 6.086, 23.338], [9.592, 2.309, 21.946], [0.841, 4.791, 23.705], [3.059, 6.69, 19.196], [7.883, 9.934, 16.778], [3.642, 1.846, 14.352], [2.592, 7.555, 21.944], [2.655, 3.886, 17.871], [7.842, 8.675, 22.234], [6.435, 4.972, 16.046], [2.89, 5.321, 14.33], [8.657, 6.251, 11.948], [10.95, 5.664, 18.585], [2.521, 3.475, 15.549], [8.989, 10.082, 14.937], [4.881, 8.2, 16.35], [3.432, 10.029, 13.438], [5.35, 6.423, 14.871], [5.38, 8.53, 11.668], [0.848, 3.636, 20.173], [0.57, 4.641, 15.226], [0.492, 10.558, 18.29], [1.027, 6.894, 14.171], [10.565, 0.725, 13.476], [6.443, 2.892, 14.552], [5.745, 6.493, 17.562], [7.598, 4.893, 13.34], [3.506, 1.369, 17.126], [6.249, 5.708, 19.518]]}, "notes_on_the_results": {"known_limit": "Where our DFT code holds a lanthanide's 4f shell in the core, it uses pslibrary's PAW files with an added f projector. That projector was set by agreement with VASP, so a repeat in VASP isn't wholly independent. "}, "run_times": ["melt and quench of 2 cells with the learned potential PET-MAD, 64 runs (164 atoms): 2,054 to 5,279 s each on 4 vCPUs (AMD EPYC, Intel Xeon).", "r²SCAN relaxation in VASP, 128 runs (164 atoms): 1,186 to 5,922 s each on 16 vCPUs (AMD EPYC, Intel Xeon).", "HSE06 single point in VASP, 4 runs (164 atoms): 1,214 to 2,394 s each on 16 vCPUs (AMD EPYC)."]}